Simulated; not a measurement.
{"what": "The least recoil energy that knocks Cl off a surface, as in sputtering and in the ion step of plasma atomic layer etching", "surface": "bare Al(110), then modified (added Cl: 16 in the cell, or 17.8 per nm²)", "kick": "It's given to the Cl atom, along the outward normal.", "series": "Other records change the material, its ending, the modifier, its coverage, the kicked atoms or the angle.", "method": "Born–Oppenheimer molecular dynamics in plane-wave PAW DFT, with r²SCAN in VASP, a cutoff of 400 eV and no dipole correction. It has a shifted 2×2 mesh, Gaussian smearing of 0.2 eV, whose free energy it follows, and the PAW files Al and Cl.", "search": "The kicked atoms are given one common velocity, and the rest start still, at 0 K. Velocity Verlet moves them on VASP's forces, with no thermostat and a time step that keeps each move under about 0.1 Å. As bonds stretch, the electrons are solved again from spin-polarised starts, and a lower state is taken. A trial near the threshold then goes back to about where that state became the lower. The energy that it still gains is added to the outward motion of the kicked atoms and their ligands. A trial ends once the leading atom has turned back, or has come clear, with whatever it carries, by 2.5 Å more than the covalent radii's sum and at least 4 Å, or by 0.8 Å less once it's over the whole slab and pulled by under 0.2 eV/Å. One that does neither in 1.6 ps or 700 steps, or that nears the slab's next image, counts as not leaving. One that is clear counts as leaving if it has energy to spare. That is its kinetic energy along the normal, less the binding that remains and the numerical drift of the total energy, of which a hot molecule, or one with atoms that weren't kicked, is charged only its rise's share. The binding comes from the slab and the fragment calculated apart, each neutral and as it stands. Kicks are tried until one that takes it off and one that doesn't lie within 6%. That assumes that a stronger kick never does less, which can fail where the atom runs into others or can take them with it.", "limits": "This is one site and one direction, and counts only the first flight. What leaves is taken to be neutral, and the electrons stay in their lowest state that was found. Their total spin is free to change, which a real flight may be too quick for, and would then cost more. There are no vibrations, which would spread the threshold, and no spin–orbit coupling, which would lower it for a heavy open-shell atom. It isn't the ion energy at which sputtering begins, since an ion passes on only part of its energy, and that has to be turned outwards.", "check_against_measurements": "Three thresholds in r²SCAN were checked against electron-beam damage. A threshold's largest part is the energy to free an atom, which was checked by 24 elements' cohesive energies, without zero-point or spin–orbit terms. In r²SCAN those are a mean of 0.36 eV (6%) off, and the differences between elements 0.51 eV (25%), of which 94% have the right sign. The three thresholds meet the marks that were set beforehand, but those differences miss theirs, of 20%, so a comparison between elemental solids is rough. Its bonds to other elements weren't checked.", "slab": "Al₆₄Cl₁₆, over 90 Å². The slab was cut from the bulk crystal, with 8 atomic layers. The lowest 3 are held at the bulk's places. The modified layer is the lowest, in r²SCAN+rVV10 in our DFT code, of those that learned potentials proposed after 16,957 trial structures. A plasma leaves a layer that is less ordered, and often thicker. Its lattice is r²SCAN+rVV10's, from our DFT code. Its free atoms were relaxed in r²SCAN in VASP, to a largest force of 0.04 eV/Å.", "threshold_in_r²SCAN": {"no_threshold": "The search was stopped unfinished, for want of computing time. A kick of 5.508 eV took the Cl off, as Cl₃Al. The threshold may be much lower."}, "the_kicked_atoms": {"about": "In r²SCAN, before the kick. Bonds are judged by distance, up to 1.25 times the covalent radii's sum, but none is counted between a compound's cations, and only one for an H on a non-metal. Bader's charges scatter by about 0.1 e between like atoms.", "kicked_mass_Da": 35.5, "depth_of_the_Cl_under_the_highest_atom_Å": 0.0, "bonds_to_the_rest_Å": {"Cl–Al": [2.08]}, "Bader_charges_e": {"the_kicked_Cl": -0.8, "mean_of_the_atoms_that_hold_it": {"Al": 2.37}}}, "frozen_removal_energy": {"about": "The energy to take the kicked atoms far away with every atom frozen, theirs and the slab's, as single points on the r²SCAN structure. The slab and the free atoms are each neutral, and each the lowest that a few starting spins led to. The other methods start from r²SCAN's electronic states, and only rVV10 has long-range dispersion. Nothing relaxes, so it's more than a desorption energy.", "eV": {"r²SCAN": 4.94, "r²SCAN+rVV10": 5.07, "PBEsol": 5.05, "RPBE": 4.56}, "the_methods": "agree that it costs energy", "spread_eV": 0.51, "spread_%_of_r²SCAN's": 10.2, "moments_in_r²SCAN_μB": {"free Cl": 1, "the slab that is left": 0.83}, "note": "The slab that is left has 0.8 μB in PBEsol and 0.8 μB in RPBE."}, "trials_in_r²SCAN": [{"kick_eV": 5.508, "outcome": "Cl₃Al leaves", "after_fs": 492, "steps_calculated": 153, "highest_rise_Å": 3.15, "kinetic_energy_along_the_normal_eV": 0.32, "binding_that_remains_eV": 0.09, "spare_eV": 0.24, "drift_of_the_total_energy_%_of_the_kick": 0.3}, {"kick_eV": 6.131, "outcome": "Cl₃Al leaves", "after_fs": 431, "steps_calculated": 150, "highest_rise_Å": 3.24, "kinetic_energy_along_the_normal_eV": 0.77, "binding_that_remains_eV": 0.03, "spare_eV": 0.74, "drift_of_the_total_energy_%_of_the_kick": -0.2}, {"kick_eV": 7.213, "outcome": "Cl₁₀Al₃ comes clear, but would fall back", "after_fs": 1286, "steps_calculated": 356, "highest_rise_Å": 7.96, "kinetic_energy_along_the_normal_eV": 0.65, "binding_that_remains_eV": 1.64, "spare_eV": -0.99, "gained_by_changes_of_spin_state_eV": 0.04, "drift_of_the_total_energy_%_of_the_kick": 0.1}, {"kick_eV": 7.623, "outcome": "Cl leaves", "after_fs": 126, "steps_calculated": 68, "highest_rise_Å": 4.43, "kinetic_energy_along_the_normal_eV": 0.78, "binding_that_remains_eV": 0.53, "spare_eV": 0.28, "gained_by_changes_of_spin_state_eV": 0.02, "drift_of_the_total_energy_%_of_the_kick": -0.4}, {"kick_eV": 8.042, "outcome": "Cl leaves", "after_fs": 99, "steps_calculated": 53, "highest_rise_Å": 4.17, "kinetic_energy_along_the_normal_eV": 1.58, "binding_that_remains_eV": 0.41, "spare_eV": 1.2, "gained_by_changes_of_spin_state_eV": 0.02, "drift_of_the_total_energy_%_of_the_kick": -0.4}], "the_slowest_flight_that_left": {"about": "In r²SCAN, after the kick of 5.508 eV. The rise, the kinetic energy and the pull are along the normal, for the centre of mass of the kicked atoms with any ligands that hung on them, less any that have broken away. Their moment is that within the PAW spheres, which hold only part of it.", "columns": ["fs", "rise_Å", "kinetic_energy_eV", "the_cell's_potential_energy_eV", "pull_back_eV_per_Å", "moment_μB"], "rows": [[9.68, 0.52, 4.85, 0.58, 2.16, 0.0], [20.78, 1.05, 3.53, 1.56, 2.68, 0.0], [33.93, 1.56, 2.13, 2.43, 2.78, 0.0], [50.71, 2.02, 0.82, 3.14, 2.9, 0.0], [250.53, 2.51, 0.53, 1.86, -0.01, 0.0], [296.33, 3.01, 0.01, 2.56, 1.31, 0.0]], "hardest_pull_eV_per_Å": 3.18, "at_a_rise_of_Å": 2.28, "as_Cl₃Al_comes_clear": {"angle_from_the_normal_deg": 41, "kinetic_energy_of_its_sideways_motion_eV": 0.25, "kinetic_energy_of_its_rotation_and_vibration_eV": 1.77, "kinetic_energy_of_the_slab_eV": 0.89, "largest_move_of_an_atom_of_the_slab_Å": 1.93}}, "tests_of_the_method": {"The frozen removal energy in r²SCAN on a shifted 3×4 mesh": {"eV": 4.92, "difference_eV": -0.01, "difference_%": -0.3}}, "structure": {"about": "In Å, with atoms counted from 0.", "cell": [[11.281, 0.0, 0.0], [0.0, 7.977, 0.0], [0.0, 0.0, 29.4]], "symbols": ["Al", "Al", "Al", "Al", "Al", "Al", "Al", "Al", "Al", "Al", "Al", "Al", "Al", "Al", "Al", "Al", "Al", "Al", "Al", "Al", "Al", "Al", "Al", "Al", "Al", "Al", "Al", "Al", "Al", "Al", "Al", "Al", "Al", "Al", "Al", "Al", "Al", "Al", "Al", "Al", "Al", "Al", "Al", "Al", "Al", "Al", "Al", "Al", "Al", "Al", "Al", "Al", "Al", "Al", "Al", "Al", "Al", "Al", "Cl", "Cl", "Cl", "Cl", "Cl", "Cl", "Al", "Cl", "Al", "Al", "Al", "Al", "Al", "Cl", "Cl", "Cl", "Cl", "Cl", "Cl", "Cl", "Cl", "Cl"], "positions": [[1.41, 1.994, 2.0], [1.41, 5.983, 2.0], [4.23, 1.994, 2.0], [4.23, 5.983, 2.0], [7.051, 1.994, 2.0], [7.051, 5.983, 2.0], [9.871, 1.994, 2.0], [9.871, 5.983, 2.0], [2.82, 3.988, 3.41], [2.82, 0.0, 3.41], [5.64, 3.988, 3.41], [5.64, 0.0, 3.41], [8.461, 3.988, 3.41], [8.461, 0.0, 3.41], [0.0, 3.988, 3.41], [0.0, 0.0, 3.41], [4.23, 5.983, 4.82], [4.23, 1.994, 4.82], [7.051, 5.983, 4.82], [7.051, 1.994, 4.82], [9.871, 5.983, 4.82], [9.871, 1.994, 4.82], [1.41, 5.983, 4.82], [1.41, 1.994, 4.82], [5.646, -0.005, 6.291], [5.649, 3.988, 6.251], [8.46, -0.014, 6.249], [8.457, 3.996, 6.296], [7.076, 1.962, 7.748], [7.056, 5.987, 7.753], [9.859, 2.03, 7.708], [9.87, 5.958, 7.728], [8.471, 4.007, 9.266], [8.455, -0.049, 9.178], [0.021, 3.979, 9.263], [-0.01, -0.012, 9.07], [9.886, 5.996, 10.606], [9.938, 2.002, 10.512], [1.404, 1.973, 10.743], [0.096, -0.134, 11.908], [-2.556, 0.185, 12.014], [-0.813, -2.508, 14.965], [-1.582, 0.797, 16.411], [11.287, 3.983, 6.291], [11.289, 7.976, 6.251], [14.1, 3.974, 6.249], [14.098, 7.985, 6.295], [12.717, 5.951, 7.748], [12.697, 9.975, 7.753], [15.499, 6.018, 7.708], [15.511, 9.946, 7.728], [14.111, 7.996, 9.265], [14.096, 3.939, 9.178], [5.662, 7.968, 9.263], [5.63, 3.977, 9.07], [15.527, 9.985, 10.606], [7.121, 9.959, 10.563], [7.045, 5.961, 10.743], [-1.805, -3.313, 13.245], [-1.756, 1.427, 14.316], [-2.956, 1.765, 17.632], [-2.308, -1.367, 16.149], [0.37, 0.621, 17.133], [-0.045, -3.954, 16.24], [1.481, 5.97, 10.563], [-4.178, -0.84, 13.081], [15.578, 5.99, 10.512], [5.736, 3.855, 11.908], [3.084, 4.172, 12.013], [4.829, 1.48, 14.965], [4.059, 4.785, 16.41], [6.309, 2.893, 14.165], [2.685, 5.752, 17.632], [3.885, 5.415, 14.317], [1.463, 3.149, 13.083], [3.333, 2.621, 16.149], [3.837, 0.675, 13.245], [0.669, -1.096, 14.165], [6.01, 4.609, 17.132], [5.597, 0.034, 16.24]], "held_atoms": [0, 1, 2, 3, 4, 5, 6, 7, 8, 9, 10, 11, 12, 13, 14, 15, 16, 17, 18, 19, 20, 21, 22, 23], "kicked_atoms": [60], "direction_of_the_kick": [0, 0, 1], "moves_of_over_0.2_Å_by_the_end_of_the_trial_at_5.508_eV": {"Al 39": [-0.21, 0.06, 0.04], "Al 40": [-0.38, -0.2, -0.08], "Al 41": [-0.42, 0.88, 0.71], "Al 42": [1.27, -1.09, 4.28], "Al 56": [-0.21, 0.01, -0.03], "Cl 58": [-0.09, 0.29, 0.81], "Cl 59": [0.92, -0.76, 8.32], "Cl 60": [2.66, -4.29, 2.67], "Cl 61": [-0.46, 0.55, 0.6], "Cl 62": [0.22, 0.26, 2.28], "Cl 63": [0.42, 1.3, 0.33], "Cl 65": [0.96, 1.44, 0.85], "Al 67": [-0.29, 0.02, 0.03], "Al 68": [-0.21, 0.36, 0.47], "Al 69": [-0.04, 0.17, 0.12], "Cl 71": [-0.2, 0.24, -0.17], "Cl 72": [0.63, -0.12, 0.71], "Cl 73": [-0.41, 0.33, 0.25], "Cl 75": [-0.11, 0.19, 0.05], "Cl 77": [-0.65, 1.12, 0.04], "Cl 78": [0.17, 0.17, -0.42], "Cl 79": [0.07, 0.46, 0.32]}}, "run_times": ["r²SCAN relaxation in VASP (80 atoms): 2,763 s on 32 vCPUs (AMD EPYC).", "single point in VASP (r²SCAN), 9 runs (67 to 80 atoms): 270 to 2,001 s each on 32 vCPUs (AMD EPYC, Intel Xeon).", "single points of a free atom or molecule in VASP, in several spin states (r²SCAN), 4 runs (1 to 13 atoms): 31 to 1,295 s each on 16 vCPUs (AMD EPYC, Intel Xeon).", "a leg of a r²SCAN trajectory in VASP, 16 runs (80 atoms): 4,642 to 10,004 s each on 32 vCPUs (AMD EPYC, Intel Xeon).", "single points in VASP (r²SCAN, r²SCAN+rVV10, PBEsol, RPBE), 2 runs (79 to 80 atoms): 442 to 681 s each on 32 vCPUs (AMD EPYC, Intel Xeon).", "single points of a free atom or molecule in VASP, in several spin states (r²SCAN, r²SCAN+rVV10, PBEsol, RPBE) (1 atoms): 41 s on 16 vCPUs (AMD EPYC).", "r²SCAN single point in VASP, with Bader's charges by critic2 (80 atoms): 156 s on 32 vCPUs (AMD EPYC)."]}